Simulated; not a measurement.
{"formula": "CaNiZnGe2", "space_group": "I-4m2", "property": "relaxed structure and formation energy", "method": {"name": "r²SCAN", "program": "dft", "known_error": "On alloys and other crystals with few anions or none in our tests, it missed measured formation enthalpies by 0.05 eV per atom and volumes by 1.5% on average. Its competing phases and elements may have used any of our builds. Put on one zero, their energies agreed within 0.13 meV per atom in nine of ten, but about one magnetic run in fifty ended in another state."}, "notes": ["A learned potential took the relaxation's first steps, and DFT finished it. No distortion of lower symmetry was looked for, except any that an order of spins or orbitals brings, so the crystal may be unstable against one.", "The hull is built from a list of measured and predicted phases of these elements, in the same method. Most of those were relaxed by a learned potential and then loosely by DFT, which in a few left the potential's cell as it was.", "In our tests the cohesive energies of 22 transition metals missed by 0.4 eV per atom on average, and a compound carries its elements' errors in proportion.", "The states at the Fermi level are averaged over about 0.1 eV.", "The formation energy is relative to fcc Ca, ferromagnetic fcc Ni, hcp Zn and diamond Ge.", "Our list of phases has no other structure of this formula, so none was compared."], "structure": {"cell": {"a": 4.086, "c": 10.379}, "sites": [["Ca", "2a", 0, 0, 0], ["Ni", "2c", 0, 0.5, 0.25], ["Zn", "2d", 0, 0.5, 0.75], ["Ge", "4e", 0, 0, 0.3793]], "relaxed_in": "r²SCAN", "before_relaxation": {"source": "a calculated one from the Alexandria database", "space_group": "I-4m2", "cell": {"a": 4.113, "c": 10.566}, "sites": [["Ca", "2a", 0, 0, 0], ["Ni", "2c", 0, 0.5, 0.25], ["Zn", "2d", 0, 0.5, 0.75], ["Ge", "4e", 0, 0, 0.3803]]}}, "values": {"formation_energy_eV_per_atom": -0.461, "energy_above_hull_meV_per_atom": 18, "cohesive_energy_eV_per_atom": 3.65, "band_gap_eV": 0.0, "states_at_fermi_level_per_eV_per_atom": 0.4, "unenhanced_sommerfeld_coefficient_mJ_per_K2_per_mol_of_atoms": 0.94, "density_g_per_cm3": 5.93, "volume_Å3_per_atom": 17.33, "magnetic_order": "none", "dimensions_of_bonding": 3, "is_polar": false, "nearest_neighbours_Å": {"Ni–Ge": 2.44, "Zn–Ge": 2.44, "Ca–Ge": 3.15}, "neighbours": {"Ca": "8 Ge at 3.15 Å, 4 Ni at 3.30 Å and 4 Zn at 3.30 Å", "Ni": "4 Ge at 2.44 Å, 4 Zn at 2.89 Å and 4 Ca at 3.30 Å", "Zn": "4 Ge at 2.44 Å, 4 Ni at 2.89 Å and 4 Ca at 3.30 Å", "Ge": "2 Ni at 2.44 Å, 2 Zn at 2.44 Å, 1 Ge at 2.51 Å and 4 Ca at 3.15 Å"}, "lowest_mixture_of_other_formulas": [{"formula": "CaZnGe", "space_group": "P6_3/mmc", "share_of_atoms": 0.6, "formation_energy_eV_per_atom": -0.624, "structure_is_from": "the Materials Project"}, {"formula": "NiGe", "space_group": "Pnma", "share_of_atoms": 0.4, "formation_energy_eV_per_atom": -0.263, "structure_is_from": "the Materials Project"}], "energy_above_that_mixture_meV_per_atom": 18}, "notes_on_the_results": {"notes": ["No lower state came from starting with parallel or opposed spins."]}, "run_times": {"relaxation_and_ground_state": ["The learned potential PET-OMat, first guess at the structure, which DFT may not use (5 atoms): 10 s on 4 vCPUs (AMD EPYC).", "r²SCAN single point, 10 runs: from 7 s (5 atoms, 392 k-points, light settings) to 18 s (10 atoms, 200 k-points, spin-polarised, light settings) on 4 vCPUs (AMD EPYC), summing to 1.8 min.", "r²SCAN single point (10 atoms, 288 k-points, spin-polarised, light settings): 12 s on 16 vCPUs (AMD EPYC).", "r²SCAN relaxation (5 atoms, 512 k-points, 5 steps): 14 s on 4 vCPUs (AMD EPYC).", "r²SCAN single point with band energies (5 atoms, 512 k-points, bands at 210 k-points): 22 s on 4 vCPUs (AMD EPYC).", "Together these used 13 vCPU-minutes."]}}